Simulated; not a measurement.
{"material": "amorphous Si₇₄Mg₂₆ oxide", "family": "silicate glasses and oxynitrides", "design": {"base": "Si", "second": "Mg", "second_percent": 26, "third": null, "third_percent": 0, "fourth": null, "fourth_percent": 0, "nitrogen": 0}, "nominal_atomic_percent": {"Mg": 9.49, "O": 63.5, "Si": 27.01}, "method": "One cell of this glass, which learned potentials quenched from the melt and DFT then relaxed. One cell's values scatter about the glass's. Springs kept the hot anions from pairing. So fast a quench leaves more disorder than a real glass has, and the composition may really crystallise or unmix. VASP then calculated the cells in r²SCAN+rVV10 at one k-point, without spin. A cell counts as relaxed if no force is over 0.15 eV/Å. A learned potential proposes how the ions follow a strain or a field, and directions in which it slides are pinned. That can leave one cell's modulus a fifth too high. The moduli are Voigt's averages, an upper bound. Neighbours are counted within 1.32 times the cation's usual distance to its three nearest anions, and their means are over the cations. The mean bond length averages each kind of bond's median. The formation energy is from the elements' crystals and molecules, whose runs had their own cutoff and k-meshes, with no correction. The electrons' responses are plain r²SCAN's. The spectrum is of independent electrons on a finer mesh, with the empty bands raised by HSE06's shift. Tauc's line is fitted where α is 30,000 to 200,000 per cm, and no gap is given where it ends well below the cells' lowest transitions. The index is at 633 nm, from ε∞ in a finite field, with that spectrum's dispersion.", "check_against_measurements": {"summary": "Against measurements on dense films and bulk glasses of oxides and oxynitrides, this method's mean error, and its root-mean-square error in a change, were: density 1% low and 5% (45 cases); Young's modulus 18% low and 21% (29 cases); index 1% high and 3% (34 cases); dielectric constant κ 3% low and 37% (76 cases); Tauc gap 13% low and 23% (31 cases, and 1 with no value). Over amorphous materials of all sorts, they were 1% high and 2% for 50 bond lengths, and 1% high and 13% for 53 coordination numbers. No formation energy or thermal conductivity was compared.", "properties": {"density": {"bar": "met", "least_change_taken_as_resolved": "12%"}, "Young's modulus": {"bar": "missed, with an error in a change of 21% (23% among films), against a bar of 11% and 64% for predicting no change", "least_change_taken_as_resolved": "26%"}, "refractive index": {"bar": "missed, with an error in a change of 4.1% among films, against a bar of 3.5% and 19% for predicting no change", "least_change_taken_as_resolved": "7%"}, "dielectric constant κ": {"bar": "missed, with an error in a change of 37% (45% among films), against a bar of 15% and 90% for predicting no change", "least_change_taken_as_resolved": "57%"}, "Tauc gap": {"bar": "missed, with an error in a change of 23%, against a bar of 9% and 39% for predicting no change", "least_change_taken_as_resolved": "26%"}, "mean bond length": {"bar": "missed, with an error in a change of 2.7% among films, against a bar of 2% and 22% for predicting no change", "least_change_taken_as_resolved": "4%"}, "mean coordination number": {"bar": "missed, with an error in a change of 13% (15% among films), against a bar of 10% and 69% for predicting no change", "least_change_taken_as_resolved": "17%"}}}, "atoms_in_the_cell": {"Mg": 10, "O": 64, "Si": 27}, "density_g_per_cm3": 2.28, "youngs_modulus_gpa": 65.497, "mean_coordination": 4.162, "mean_bond_length_angstrom": 1.742, "formation_energy_ev_per_atom": -2.96, "bulk_modulus_gpa": 39.086, "shear_modulus_gpa": 26.828, "failures": [], "structure_from_the_learned_potential": {"cubic_cell_side_angstrom": 11.419, "positions_angstrom": {"Mg": [[3.15, 6.449, 1.883], [5.059, 7.287, 4.168], [7.054, 2.947, 8.372], [7.701, 7.786, 5.607], [10.487, 8.789, 4.705], [0.478, 4.319, 2.049], [8.207, 3.763, 5.829], [5.321, 2.063, 10.59], [3.943, 3.729, 2.095], [6.34, 2.242, 2.996]], "O": [[1.215, 8.482, 5.463], [9.835, 1.112, 2.391], [7.319, 2.514, 4.6], [10.854, 3.765, 9.363], [9.294, 8.142, 6.83], [0.413, 7.947, 3.247], [4.624, 2.844, 3.691], [9.858, 8.226, 9.579], [2.54, 9.819, 7.42], [3.57, 8.021, 0.975], [4.833, 5.894, 7.94], [7.198, 9.735, 1.008], [4.968, 5.577, 2.69], [0.813, 3.658, 0.16], [2.777, 3.435, 9.87], [3.19, 4.857, 0.592], [6.115, 6.513, 5.668], [10.153, 5.878, 10.703], [9.449, 4.883, 4.956], [5.551, 2.928, 1.046], [10.331, 5.776, 2.576], [3.434, 1.081, 10.588], [8.138, 2.954, 1.419], [10.797, 10.505, 3.962], [8.212, 7.523, 0.036], [3.762, 9.836, 10.501], [6.834, 5.177, 0.716], [2.622, 0.844, 3.595], [2.456, 2.868, 5.211], [9.104, 7.456, 4.203], [0.872, 1.603, 9.912], [6.452, 7.477, 1.952], [6.77, 11.366, 5.328], [2.81, 1.513, 8.054], [8.201, 0.567, 0.216], [6.874, 0.55, 2.406], [4.759, 11.21, 7.999], [1.186, 6.098, 1.629], [6.952, 4.498, 7.166], [4.573, 4.369, 5.874], [3.064, 7.268, 3.805], [4.628, 1.739, 6.128], [10.167, 2.138, 0.004], [0.271, 8.608, 7.833], [7.049, 3.139, 10.355], [10.672, 7.873, 0.828], [5.584, 0.174, 0.022], [5.756, 8.171, 10.877], [0.204, 1.72, 4.131], [9.27, 0.855, 5.013], [1.271, 5.579, 9.958], [4.469, 10.011, 5.732], [10.719, 6.205, 8.17], [3.563, 7.281, 9.81], [4.829, 10.747, 3.413], [7.935, 1.928, 6.965], [1.914, 3.251, 2.714], [7.659, 5.479, 3.158], [5.276, 2.22, 8.668], [2.578, 7.22, 7.362], [6.387, 8.846, 4.51], [2.341, 9.739, 3.386], [4.808, 8.537, 7.879], [3.293, 11.135, 1.37]], "Si": [[3.986, 11.155, 11.364], [4.162, 9.901, 7.293], [3.955, 7.19, 8.251], [9.071, 1.626, 1.088], [4.125, 8.283, 10.959], [1.747, 2.162, 3.916], [10.4, 0.609, 3.882], [11.123, 5.378, 9.492], [3.291, 10.959, 2.983], [11.315, 2.739, 10.537], [6.938, 11.304, 1.001], [5.659, 5.307, 6.65], [1.652, 8.52, 7.047], [4.092, 2.98, 5.201], [4.404, 1.342, 7.665], [6.956, 3.593, 0.459], [2.114, 4.53, 10.892], [6.893, 8.238, 0.587], [6.469, 5.868, 2.138], [10.283, 7.81, 8.04], [2.424, 1.884, 9.554], [9.726, 7.428, 10.983], [9.133, 5.89, 3.791], [5.72, 10.291, 4.708], [1.88, 8.332, 3.954], [11.347, 6.996, 2.012], [7.775, 1.24, 5.502]]}}, "structure_relaxed_by_dft": {"cubic_cell_side_angstrom": 11.383, "positions_angstrom": {"Mg": [[3.142, 6.428, 1.886], [5.033, 7.251, 4.166], [7.057, 2.935, 8.357], [7.677, 7.768, 5.575], [10.442, 8.745, 4.741], [0.462, 4.302, 2.026], [8.192, 3.747, 5.811], [5.316, 2.062, 10.551], [3.913, 3.706, 2.069], [6.321, 2.247, 2.985]], "O": [[1.209, 8.474, 5.461], [9.82, 1.092, 2.383], [7.29, 2.507, 4.592], [10.816, 3.752, 9.313], [9.307, 8.151, 6.761], [0.397, 7.905, 3.253], [4.603, 2.842, 3.667], [9.793, 8.204, 9.537], [2.546, 9.797, 7.421], [3.547, 8.015, 0.997], [4.832, 5.862, 7.945], [7.186, 9.701, 1.023], [4.93, 5.551, 2.69], [0.82, 3.66, 0.142], [2.762, 3.44, 9.805], [3.193, 4.853, 0.576], [6.106, 6.496, 5.664], [10.112, 5.855, 10.662], [9.445, 4.839, 4.919], [5.536, 2.91, 1.04], [10.284, 5.753, 2.538], [3.439, 1.099, 10.543], [8.118, 2.952, 1.436], [10.769, 10.449, 3.962], [8.177, 7.482, 0.05], [3.729, 9.814, 10.465], [6.798, 5.166, 0.712], [2.615, 0.836, 3.632], [2.443, 2.885, 5.2], [9.069, 7.42, 4.178], [0.871, 1.589, 9.875], [6.413, 7.452, 1.958], [6.736, 11.324, 5.324], [2.811, 1.494, 8.01], [8.174, 0.572, 0.208], [6.872, 0.555, 2.412], [4.787, 11.175, 7.964], [1.186, 6.078, 1.617], [6.958, 4.488, 7.158], [4.574, 4.356, 5.864], [3.045, 7.236, 3.809], [4.621, 1.726, 6.088], [10.135, 2.149, 0.011], [0.289, 8.584, 7.844], [7.049, 3.124, 10.325], [10.641, 7.865, 0.814], [5.564, 0.171, 0.034], [5.724, 8.153, 10.85], [0.195, 1.709, 4.137], [9.233, 0.834, 4.994], [1.265, 5.585, 9.907], [4.447, 9.961, 5.704], [10.666, 6.19, 8.123], [3.532, 7.254, 9.794], [4.809, 10.706, 3.386], [7.922, 1.916, 6.952], [1.897, 3.23, 2.693], [7.618, 5.447, 3.157], [5.271, 2.226, 8.633], [2.585, 7.194, 7.328], [6.367, 8.81, 4.483], [2.319, 9.7, 3.356], [4.81, 8.504, 7.87], [3.257, 11.141, 1.365]], "Si": [[3.963, 11.133, 11.328], [4.167, 9.866, 7.275], [3.948, 7.159, 8.24], [9.047, 1.62, 1.092], [4.093, 8.266, 10.937], [1.734, 2.159, 3.916], [10.371, 0.591, 3.875], [11.083, 5.364, 9.445], [3.265, 10.928, 2.973], [11.281, 2.73, 10.494], [6.921, 11.268, 1.005], [5.656, 5.288, 6.648], [1.658, 8.502, 7.04], [4.082, 2.978, 5.181], [4.407, 1.338, 7.629], [6.942, 3.583, 0.462], [2.115, 4.536, 10.835], [6.863, 8.21, 0.595], [6.429, 5.843, 2.138], [10.256, 7.8, 8.008], [2.416, 1.884, 9.504], [9.684, 7.405, 10.945], [9.103, 5.856, 3.765], [5.699, 10.253, 4.681], [1.859, 8.304, 3.95], [11.307, 6.977, 1.996], [7.746, 1.229, 5.491]]}}, "run_times": ["melt and quench on the learned potential PET-MAD-S 1.6 (with VASP's single points, to correct its pressure), 6 runs (99 to 101 atoms): 4,742 to 7,083 s each on 4 vCPUs (AMD EPYC, Intel Xeon).", "r²SCAN+rVV10 relaxation in VASP, 6 runs (99 to 101 atoms): 214 to 867 s each on 16 vCPUs (AMD EPYC, Intel Xeon).", "r²SCAN response to a field in VASP, 4 runs (99 to 101 atoms): 795 to 1,487 s each on 16 vCPUs (AMD EPYC, Intel Xeon).", "r²SCAN response to a field in VASP (again, by damped steps, as the Born charges had missed their sum rule) (99 atoms): 2,618 s on 16 vCPUs (AMD EPYC).", "r²SCAN+rVV10 force constants in VASP, 4 runs (99 to 101 atoms): 373 to 743 s each on 16 vCPUs (AMD EPYC, Intel Xeon).", "r²SCAN+rVV10 elastic constants in VASP, 6 runs (99 to 101 atoms): 732 to 1,144 s each on 16 vCPUs (AMD EPYC, Intel Xeon).", "HSE06 levels in VASP, 4 runs (99 to 101 atoms): 128 to 178 s each on 16 vCPUs (AMD EPYC).", "r²SCAN optical spectrum in VASP, 4 runs (99 to 101 atoms): 324 to 607 s each on 16 vCPUs (AMD EPYC, Intel Xeon)."]}